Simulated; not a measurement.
{"material": "amorphous SiO₂/largely crystalline HfO₂ with an oxide layer of 50% Sc and 50% Zr", "family": "dipole layers between amorphous silica and largely crystalline hafnia", "design": {"dopant": "Sc", "codopant": "Zr", "share": 50}, "added_cations_1e14_per_cm2": {"Sc": 3.63, "Zr": 3.63}, "method": "Learned potentials made this structure. NEP89 quenched the two films, and PET-MAD relaxed them, and then, with every mass set to 25 u, melted the middle of the stack at 5000 K, held it at 3200 K for 4.5 ps, cooled it to 1400 K in 9 ps and then to 100 K, and relaxed it. r²SCAN at 500 eV (PAW, Γ point, dipole correction) then relaxed it for up to 12 steps, towards 0.12 eV/Å. Atoms tagged 0 stayed where the potentials put them, and those tagged 2 moved as one body. The undoped stacks' and crystalline oxides' values were calculated beforehand in the DFT code, with the same PAW files. A threshold shift is the vacuum step of a blank, which is the same stack with a layer of HfO₂, less this stack's.", "check_against_measurements": "This method missed its check: for six elements, differences between mean shifts were 0.32 V off, where 0.25 was allowed and predicting no change gives 0.44. That supports a large change's direction, and not its size. The other quantities are unchecked. Measured with Sc alone, in other stacks: −0.05 V for a whole film of its oxide, with fixed charge taken out (Adachi et al., ECS Transactions 11(4), 157, 2007). No measured shift was compared for Zr.", "limits": "There is no silicon channel, gate metal or fixed charge, and the layer was put at the interface by hand. The potentials have no explicit long-range electrostatics. PET-MAD's energies favour large dipoles more than r²SCAN's do, so it probably exaggerates differences between layers. The slab's free faces can set its gap. The melt's height is fixed by an assumed volume for each oxide, which the added thickness mostly repeats.", "note": "This is one small glass. Its step scatters from glass to glass by 0.6 to 1.2 V, depending on the layer, so only the mean of many is a prediction. A state's shares are as the DFT code divides it among the atoms, and another division would give other shares.", "zero_of_the_shifts": "The blank only adds HfO₂ to HfO₂, which should shift nothing, yet its vacuum step lies 0.26 ± 0.05 V from that of the stack with no layer, for an unknown cause. So the zero of these shifts is unsure by about that much, and those from the blank were mostly more negative than the measured ones. This layer's mean shift is negative from the blank and positive from the stack with no layer, so the calculation doesn't show which way it moves a threshold.", "threshold_shift_of_all_cells_V": {"mean": -0.01, "standard_error": 0.059, "cells": 127, "mean_from_the_stack_with_no_layer": 0.251}, "r2SCAN": {"vacuum_step_hafnia_less_silica_eV": -1.338, "slab_gap_eV": 4.199, "highest_filled_state_shares": {"O": 0.95, "Si": 0.03, "Hf": 0.01, "Zr": 0.0, "Sc": 0.02}, "lowest_empty_state_shares": {"O": 0.29, "Si": 0.01, "Hf": 0.06, "Zr": 0.09, "Sc": 0.55}, "threshold_shift_V": -0.206, "largest_force_left_eV_per_angstrom": 0.12, "dopants": {"Sc": {"effective_coordination_number": 4.97, "oxygen_bond_angstrom": 2.076, "share_of_its_oxygens_on_Si": 0.37, "share_of_its_oxygens_on_Hf": 0.63}, "Zr": {"effective_coordination_number": 4.89, "oxygen_bond_angstrom": 2.042, "share_of_its_oxygens_on_Si": 0.58, "share_of_its_oxygens_on_Hf": 0.42}}, "Si_O_Si_bridges": 40, "oxygens_on_one_Si": 16, "O_O_bonds": 0}, "structure_from_the_learned_potentials": {"cell_angstrom": [10.5, 10.5, 29.0], "elements": "O Si Si Si O O O Si O O O O O O O Si O O Si Si O O Si O O Si O O Si O Si O Si O Si O O O Si O O O O O Si Si O O O Si O O O O Si O O Si O O O O O Si O Si O Si Si Si O O O O O Hf O Hf O O Hf Hf Hf Hf Hf O O O Hf O O O O Hf O Hf O O O O O O O O O O O O O Hf O Hf Hf O Hf Hf O O O O Hf Hf O O O Hf O O Hf O Hf Hf Hf O O O Hf O O O O Hf O O O O O Zr O Zr O O Sc O Zr O Zr O Sc O Sc Sc O O O O", "tags": "1110101001101010110001001000111010000111111011110110101010000101001110101111211111112121212222212212122212221221222111112111222111222211221221211111111111111111111111", "positions_angstrom": [[1.299, 5.183, 12.755], [6.735, 9.847, 10.293], [4.762, 6.502, 15.015], [6.634, 8.382, 7.463], [5.036, 2.313, 16.39], [3.826, 2.789, 8.778], [6.869, 0.959, 10.052], [9.465, 2.589, 8.23], [0.504, 2.255, 7.766], [8.06, 6.787, 13.515], [0.622, 5.419, 10.194], [0.215, 10.23, 7.724], [8.123, 9.44, 11.053], [9.564, 5.928, 6.043], [5.492, 9.567, 11.296], [0.152, 10.073, 6.089], [0.95, 2.825, 11.568], [7.68, 3.405, 10.617], [8.408, 1.641, 5.794], [4.251, 2.934, 7.238], [5.741, 6.997, 7.464], [1.615, 0.024, 12.175], [5.97, 5.375, 7.385], [7.142, 5.053, 6.322], [6.769, 5.658, 11.43], [5.689, 0.572, 6.056], [8.088, 7.968, 6.919], [10.138, 7.206, 8.353], [1.755, 1.404, 11.298], [5.048, 7.603, 13.839], [6.48, 4.447, 10.409], [8.391, 1.663, 7.428], [3.799, 3.125, 10.355], [6.766, 9.087, 8.905], [2.854, 0.858, 6.101], [1.548, 0.157, 5.429], [4.211, 0.313, 5.386], [1.258, 0.792, 9.906], [10.341, 6.862, 10.025], [9.165, 8.35, 15.339], [5.215, 3.6, 10.889], [8.535, 3.462, 15.711], [2.818, 4.355, 10.665], [4.683, 4.481, 6.939], [8.222, 5.781, 12.22], [8.531, 10.125, 12.464], [4.639, 7.474, 16.337], [9.4, 1.962, 9.709], [3.076, 2.492, 6.176], [8.076, 1.876, 10.605], [8.682, 4.356, 12.825], [6.43, 4.784, 8.821], [9.077, 6.571, 11.031], [9.149, 4.119, 7.834], [8.775, 6.822, 14.989], [2.651, 0.53, 7.712], [1.607, 8.113, 13.214], [9.586, 7.378, 6.82], [9.504, 0.503, 5.395], [8.792, 3.213, 5.395], [6.974, 1.133, 5.205], [3.325, 1.805, 11.186], [6.045, 9.573, 6.55], [4.956, 1.894, 14.771], [5.433, 1.809, 7.092], [8.686, 4.574, 6.34], [0.597, 8.192, 10.739], [0.862, 9.04, 12.133], [1.349, 4.455, 11.333], [1.196, 0.878, 8.345], [8.532, 1.273, 12.086], [10.424, 8.464, 5.923], [8.495, 2.708, 20.132], [6.376, 2.272, 14.111], [1.444, 2.872, 20.179], [8.369, 6.679, 18.376], [10.19, 1.359, 21.98], [3.182, 4.069, 19.613], [6.674, 7.948, 18.253], [8.441, 5.251, 19.847], [5.006, 1.452, 18.349], [10.294, 4.07, 19.665], [10.236, 9.227, 19.651], [6.687, 9.388, 19.652], [6.69, 5.138, 23.368], [1.552, 5.312, 19.43], [4.941, 9.09, 23.733], [4.973, 2.708, 20.004], [4.942, 7.722, 22.262], [1.64, 7.765, 16.039], [3.186, 3.888, 21.783], [6.69, 6.606, 21.974], [10.193, 3.887, 21.786], [10.19, 5.137, 23.371], [3.188, 1.358, 21.977], [8.452, 1.467, 18.483], [4.937, 3.841, 23.733], [1.443, 9.087, 23.734], [6.582, 5.44, 18.107], [10.189, 6.606, 21.978], [4.872, 7.991, 20.085], [1.442, 3.84, 23.745], [1.439, 1.03, 23.795], [8.44, 1.033, 23.794], [3.085, 2.618, 18.091], [8.436, 6.285, 23.792], [6.697, 3.886, 21.785], [4.941, 1.031, 23.787], [4.9, 5.278, 19.968], [4.94, 2.472, 22.262], [6.697, 9.135, 21.779], [1.48, 1.263, 17.649], [1.439, 7.722, 22.26], [1.439, 6.283, 23.792], [8.441, 7.724, 22.26], [1.31, 6.625, 17.807], [3.709, 5.124, 17.751], [9.364, 1.041, 14.627], [6.725, 0.334, 18.097], [1.41, 8.092, 20.185], [10.19, 10.384, 23.366], [3.131, 9.362, 19.683], [10.202, 2.692, 18.114], [10.166, 7.852, 18.132], [3.192, 6.607, 21.978], [6.692, 10.387, 23.364], [10.192, 9.136, 21.778], [9.862, 0.229, 17.491], [6.674, 4.157, 19.732], [8.458, 7.972, 20.094], [1.439, 2.474, 22.269], [8.442, 2.476, 22.267], [3.189, 10.383, 23.364], [8.445, 3.841, 23.744], [1.575, 10.468, 16.069], [10.024, 5.326, 17.914], [3.189, 5.136, 23.369], [6.694, 1.358, 21.975], [6.881, 2.878, 18.127], [4.942, 6.284, 23.795], [8.443, 9.09, 23.736], [4.93, 6.721, 18.418], [3.189, 9.135, 21.777], [1.355, 0.015, 19.344], [1.548, 5.209, 16.315], [3.688, 2.831, 14.407], [9.945, 9.482, 12.874], [10.122, 10.07, 15.554], [4.637, 0.254, 14.55], [5.475, 9.424, 13.277], [8.547, 10.486, 19.833], [3.351, 5.732, 14.702], [10.344, 4.045, 16.335], [3.04, 7.913, 18.223], [1.479, 6.425, 14.328], [7.357, 9.835, 13.525], [3.14, 3.818, 16.098], [7.987, 6.234, 16.28], [8.298, 2.654, 13.864], [4.908, 10.496, 19.857], [6.888, 4.282, 16.416], [3.11, 9.033, 16.407], [10.103, 5.868, 14.911], [1.41, 2.711, 16.13], [3.457, 0.054, 17.805], [5.67, 5.204, 15.245]]}, "structure_after_r2SCAN": {"cell_angstrom": [10.5, 10.5, 29.0], "elements": "O Si Si Si O O O Si O O O O O O O Si O O Si Si O O Si O O Si O O Si O Si O Si O Si O O O Si O O O O O Si Si O O O Si O O O O Si O O Si O O O O O Si O Si O Si Si Si O O O O O Hf O Hf O O Hf Hf Hf Hf Hf O O O Hf O O O O Hf O Hf O O O O O O O O O O O O O Hf O Hf Hf O Hf Hf O O O O Hf Hf O O O Hf O O Hf O Hf Hf Hf O O O Hf O O O O Hf O O O O O Zr O Zr O O Sc O Zr O Zr O Sc O Sc Sc O O O O", "tags": "1110101001101010110001001000111010000111111011110110101010000101001110101111211111112121212222212212122212221221222111112111222111222211221221211111111111111111111111", "positions_angstrom": [[1.378, 5.314, 12.736], [6.712, 9.967, 10.22], [4.779, 6.841, 14.821], [6.634, 8.382, 7.463], [5.014, 2.685, 16.201], [3.826, 2.789, 8.778], [6.884, 1.064, 9.918], [9.465, 2.589, 8.23], [0.504, 2.255, 7.766], [8.006, 7.096, 13.381], [0.578, 5.59, 10.244], [0.215, 10.23, 7.724], [8.058, 9.559, 11.039], [9.564, 5.928, 6.043], [5.427, 9.814, 11.192], [0.152, 10.073, 6.089], [0.89, 2.983, 11.541], [7.61, 3.49, 10.712], [8.408, 1.641, 5.794], [4.251, 2.934, 7.238], [5.741, 6.997, 7.464], [1.515, 0.226, 12.191], [5.97, 5.375, 7.385], [7.142, 5.053, 6.322], [6.713, 5.809, 11.375], [5.689, 0.572, 6.056], [8.088, 7.968, 6.919], [10.138, 7.206, 8.353], [1.695, 1.57, 11.288], [4.947, 7.908, 13.601], [6.436, 4.543, 10.424], [8.391, 1.663, 7.428], [3.756, 3.226, 10.326], [6.766, 9.087, 8.905], [2.854, 0.858, 6.101], [1.548, 0.157, 5.429], [4.211, 0.313, 5.386], [1.25, 0.885, 9.906], [10.305, 7.011, 10.008], [9.126, 8.689, 15.23], [5.14, 3.747, 10.898], [8.506, 3.758, 15.6], [2.744, 4.448, 10.531], [4.683, 4.481, 6.939], [8.161, 6.012, 12.147], [8.46, 10.254, 12.442], [4.678, 7.854, 16.113], [9.383, 2.073, 9.736], [3.076, 2.492, 6.176], [8.031, 1.979, 10.582], [8.665, 4.627, 12.79], [6.43, 4.784, 8.821], [8.997, 6.769, 10.943], [9.149, 4.119, 7.834], [8.77, 7.175, 14.819], [2.651, 0.53, 7.712], [1.647, 8.309, 13.025], [9.586, 7.378, 6.82], [9.504, 0.503, 5.395], [8.792, 3.213, 5.395], [6.974, 1.133, 5.205], [3.271, 1.943, 11.204], [6.045, 9.573, 6.55], [4.9, 2.182, 14.619], [5.433, 1.809, 7.092], [8.686, 4.574, 6.34], [0.517, 8.394, 10.651], [0.795, 9.237, 12.042], [1.334, 4.596, 11.308], [1.196, 0.878, 8.345], [8.467, 1.386, 12.058], [10.424, 8.464, 5.923], [8.5, 3.248, 19.915], [6.323, 2.415, 13.902], [1.45, 3.414, 19.982], [8.378, 7.178, 18.19], [10.195, 1.912, 21.772], [3.197, 4.57, 19.402], [6.683, 8.448, 18.043], [8.44, 5.786, 19.666], [5.006, 1.934, 18.18], [10.306, 4.586, 19.464], [10.24, 9.774, 19.426], [6.698, 9.897, 19.441], [6.695, 5.691, 23.16], [1.582, 5.827, 19.201], [4.947, 9.643, 23.525], [4.967, 3.239, 19.811], [4.947, 8.275, 22.054], [1.68, 8.173, 15.803], [3.191, 4.44, 21.574], [6.695, 7.158, 21.766], [10.199, 4.44, 21.578], [10.195, 5.689, 23.163], [3.193, 1.911, 21.769], [8.448, 1.981, 18.29], [4.942, 4.394, 23.525], [1.448, 9.639, 23.526], [6.589, 5.944, 17.932], [10.194, 7.159, 21.77], [4.879, 8.519, 19.862], [1.447, 4.393, 23.537], [1.444, 1.582, 23.587], [8.445, 1.586, 23.586], [3.07, 3.06, 17.91], [8.442, 6.837, 23.584], [6.702, 4.438, 21.577], [4.946, 1.584, 23.579], [4.892, 5.816, 19.79], [4.946, 3.025, 22.054], [6.703, 9.688, 21.571], [1.485, 1.708, 17.462], [1.445, 8.274, 22.052], [1.444, 6.836, 23.584], [8.446, 8.276, 22.052], [1.294, 7.111, 17.591], [3.802, 5.515, 17.541], [9.346, 1.301, 14.538], [6.736, 0.83, 17.908], [1.409, 8.619, 19.966], [10.195, 10.936, 23.158], [3.143, 9.845, 19.466], [10.23, 3.171, 17.935], [10.18, 8.369, 17.907], [3.197, 7.16, 21.77], [6.698, 10.94, 23.156], [10.197, 9.689, 21.57], [9.884, 0.661, 17.4], [6.663, 4.679, 19.539], [8.474, 8.512, 19.874], [1.444, 3.027, 22.061], [8.447, 3.029, 22.059], [3.194, 10.936, 23.156], [8.45, 4.394, 23.536], [1.566, 10.85, 15.94], [10.017, 5.811, 17.724], [3.194, 5.688, 23.161], [6.699, 1.91, 21.767], [6.844, 3.371, 17.953], [4.947, 6.836, 23.587], [8.449, 9.643, 23.528], [4.936, 7.204, 18.21], [3.194, 9.688, 21.569], [1.386, 0.539, 19.188], [1.549, 5.604, 16.182], [3.672, 3.158, 14.225], [9.888, 9.618, 12.823], [10.123, 10.377, 15.495], [4.502, 0.533, 14.507], [5.375, 9.748, 13.164], [8.543, 11.031, 19.66], [3.385, 6.023, 14.599], [10.331, 4.447, 16.16], [3.048, 8.37, 17.998], [1.513, 6.698, 14.185], [7.267, 10.018, 13.496], [3.149, 4.192, 15.912], [8.005, 6.585, 16.115], [8.25, 2.888, 13.77], [4.916, 11.018, 19.678], [6.915, 4.748, 16.263], [3.146, 9.495, 16.174], [10.103, 6.236, 14.728], [1.397, 3.113, 15.922], [3.479, 0.496, 17.611], [5.755, 5.586, 14.978]]}, "run_times": ["melt and quench of 2 cells with the learned potential PET-MAD, 64 runs (166 atoms): 2,042 to 5,586 s each on 4 vCPUs (AMD EPYC, Intel Xeon).", "r²SCAN relaxation, 128 runs (166 atoms): 121 to 901 s each on 16 vCPUs (AMD EPYC, Intel Xeon).", "HSE06 single point, 4 runs (166 atoms): 577 to 1,641 s each on 16 vCPUs (AMD EPYC, Intel Xeon)."]}